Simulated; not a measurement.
{"material": "amorphous Ge₃₇Te₃₉Se₂₄", "family": "selector and phase-change alloys", "design": {"base": "Ge", "second": "Te", "second_percent": 39, "third": "Se", "third_percent": 24, "fourth": null, "fourth_percent": 0}, "nominal_atomic_percent": {"Ge": 37.0, "Se": 24.0, "Te": 39.0}, "method": "One cell of this glass, which learned potentials quenched from the melt and DFT then relaxed. One cell's values scatter about the glass's. The melts were cooled under a load, which was chosen to bring six trial glasses near their measured densities. So fast a quench leaves more disorder than a real glass has, and the composition may really crystallise or unmix. VASP then calculated the cells in r²SCAN+rVV10 at one k-point, without spin. A cell counts as relaxed if no force is over 0.15 eV/Å. A learned potential proposes how the ions follow a strain or a field, and directions in which it slides are pinned. That can leave one cell's modulus a fifth too high. The moduli are Voigt's averages, an upper bound. Neighbours are counted within 0.4 Å of the sum of their covalent radii but not across four-membered rings, and their means are over the atoms. The mean bond length averages each kind of bond's median. The formation energy is from the elements' crystals and molecules, whose runs had their own cutoff and k-meshes, with no correction. The electrons' responses are plain r²SCAN's. The spectrum is of independent electrons on a finer mesh, with the empty bands raised by HSE06's shift. Tauc's line is fitted where α is 100,000 to 400,000 per cm. The index is at 1550 nm, from that spectrum alone. The index leaves out the defects' absorption, below the Tauc gap or under 0.25 eV in r²SCAN. A nearly gapless cell's index can be a fifth from the others'.", "check_against_measurements": {"summary": "Against measurements on chalcogenide films and glasses, this method's mean error, and its root-mean-square error in a change, were: density 3% low and 4% (32 cases, and 1 with no value); Young's modulus 14% low and 20% (32 cases); index 7% high and 11% (18 cases); dielectric constant κ 4% high and 24% (8 cases, and 2 with no value); Tauc gap 22% low and 29% (27 cases). Over amorphous materials of all sorts, they were 1% high and 2% for 50 bond lengths, and 1% high and 13% for 53 coordination numbers. Between like materials the Tauc gap did no better than predicting no change. There were too few cases to judge dielectric constant κ. No formation energy or thermal conductivity was compared.", "properties": {"density": {"bar": "met", "least_change_taken_as_resolved": "10%"}, "Young's modulus": {"bar": "missed, with an error in a change of 20%, against a bar of 13% and 44% for predicting no change", "least_change_taken_as_resolved": "22%"}, "refractive index": {"bar": "missed, with an error in a change of 11%, against a bar of 3.5% and 22% for predicting no change", "least_change_taken_as_resolved": "13%"}, "mean bond length": {"bar": "missed, with an error in a change of 2.7% among films, against a bar of 2% and 22% for predicting no change", "least_change_taken_as_resolved": "4%"}, "mean coordination number": {"bar": "missed, with an error in a change of 13% (15% among films), against a bar of 10% and 69% for predicting no change", "least_change_taken_as_resolved": "17%"}}, "failed": {"Tauc gap, between like materials": "an error in a change of 29%, against a bar of 9% and 24% for predicting no change"}}, "atoms_in_the_cell": {"Ge": 37, "Se": 24, "Te": 39}, "density_g_per_cm3": 5.028, "youngs_modulus_gpa": 22.084, "mean_coordination": 2.86, "mean_bond_length_angstrom": 2.581, "formation_energy_ev_per_atom": -0.027, "refractive_index": 3.951, "tauc_gap_ev": 0.577, "bulk_modulus_gpa": 16.598, "shear_modulus_gpa": 8.638, "hse06_gap_between_levels_at_gamma_ev": 0.882, "failures": ["It gave no response to a field. Its ε∞ was very uneven or far too large, as a level in the gap can make it, and is left out."], "structure_from_the_learned_potential": {"cubic_cell_side_angstrom": 14.58, "positions_angstrom": {"Ge": [[2.272, 0.126, 6.003], [9.362, 0.968, 1.772], [10.154, 10.087, 7.363], [9.183, 4.726, 11.137], [5.763, 5.652, 6.282], [11.107, 9.421, 1.791], [5.411, 0.74, 0.159], [4.534, 10.234, 11.626], [8.481, 11.353, 4.272], [1.357, 5.854, 1.322], [12.332, 2.469, 1.697], [1.798, 12.397, 14.172], [9.507, 1.809, 8.315], [6.71, 7.069, 12.151], [1.301, 10.98, 10.141], [3.148, 3.707, 7.015], [1.691, 11.184, 5.673], [12.093, 2.652, 10.613], [5.23, 7.591, 1.181], [6.266, 4.22, 13.942], [2.9, 13.475, 2.731], [12.748, 7.153, 3.983], [11.385, 2.684, 5.061], [6.821, 3.448, 6.68], [7.66, 9.594, 11.781], [1.707, 2.785, 13.448], [8.518, 11.994, 12.082], [7.986, 7.509, 3.45], [0.299, 4.386, 4.434], [1.572, 8.733, 13.343], [13.036, 9.273, 6.857], [8.246, 0.248, 5.413], [12.151, 1.387, 13.146], [12.612, 11.917, 10.993], [13.766, 9.412, 13.699], [7.516, 0.11, 13.623], [12.062, 9.491, 10.38]], "Se": [[13.79, 5.474, 2.385], [7.188, 5.498, 10.129], [2.981, 8.391, 11.421], [12.738, 3.558, 14.233], [7.108, 2.229, 4.653], [4.7, 6.043, 13.85], [7.933, 0.095, 7.788], [0.889, 6.445, 13.662], [13.499, 9.175, 1.493], [5.903, 10.105, 13.517], [4.564, 13.245, 0.992], [8.996, 1.923, 14.007], [10.281, 3.262, 2.644], [7.055, 13.265, 4.076], [3.396, 0.843, 4.019], [8.174, 11.093, 6.641], [6.607, 5.896, 2.446], [9.81, 9.257, 9.582], [0.786, 13.448, 1.774], [12.105, 11.429, 7.362], [9.042, 3.92, 7.361], [2.455, 10.078, 0.444], [10.982, 8.183, 6.188], [6.108, 9.972, 9.879]], "Te": [[13.883, 8.18, 9.051], [10.428, 13.21, 10.719], [5.63, 3.288, 11.555], [6.021, 2.824, 1.586], [1.035, 2.222, 6.992], [0.305, 9.074, 5.054], [12.829, 5.286, 5.935], [11.846, 7.893, 12.56], [3.875, 4.754, 4.744], [2.134, 3.367, 1.347], [10.945, 11.554, 3.423], [2.877, 7.403, 2.643], [11.468, 5.365, 10.175], [10.061, 9.661, 13.964], [8.632, 12.604, 0.095], [2.113, 5.789, 8.188], [3.205, 12.426, 11.39], [14.344, 13.107, 9.472], [13.802, 1.975, 3.81], [5.017, 2.259, 8.206], [7.807, 7.222, 6.016], [1.4, 4.18, 11.289], [12.03, 1.45, 8.117], [11.856, 0.012, 1.043], [13.449, 11.982, 13.49], [6.83, 13.874, 11.274], [3.895, 1.344, 12.667], [3.636, 11.292, 3.976], [3.929, 13.76, 7.797], [0.293, 0.582, 12.997], [0.783, 1.467, 10.337], [9.341, 2.096, 10.907], [2.997, 11.043, 7.956], [4.633, 6.885, 8.354], [0.178, 13.264, 5.567], [10.394, 6.918, 2.434], [10.732, 14.482, 4.92], [8.594, 5.558, 13.638], [7.148, 9.822, 2.63]]}}, "structure_relaxed_by_dft": {"cubic_cell_side_angstrom": 14.67, "positions_angstrom": {"Ge": [[2.308, 14.648, 6.032], [9.504, 0.438, 1.535], [10.172, 10.111, 7.403], [9.127, 4.837, 11.311], [5.571, 5.687, 6.104], [11.283, 9.603, 1.844], [5.264, 0.76, 0.111], [4.622, 10.335, 11.738], [8.519, 11.505, 4.311], [1.507, 5.792, 1.329], [12.423, 2.4, 1.601], [1.871, 12.441, 14.301], [9.566, 2.162, 8.406], [6.936, 7.171, 12.675], [1.424, 10.914, 10.157], [3.137, 3.654, 7.088], [1.709, 11.005, 5.599], [12.082, 2.964, 10.736], [5.586, 7.562, 1.523], [6.254, 4.22, 14.108], [2.916, 13.478, 2.746], [12.754, 7.063, 3.883], [11.382, 2.663, 4.859], [6.819, 3.589, 6.614], [7.758, 9.666, 11.92], [1.483, 2.978, 13.535], [8.706, 12.13, 12.129], [8.297, 7.675, 3.899], [0.189, 4.363, 4.404], [1.723, 8.724, 13.451], [13.033, 9.193, 6.806], [8.419, 0.325, 5.485], [12.36, 1.373, 13.045], [12.783, 12.039, 11.006], [13.995, 9.417, 13.74], [7.35, 0.101, 13.638], [12.15, 9.659, 10.341]], "Se": [[13.949, 5.51, 2.302], [7.061, 5.729, 10.553], [3.138, 8.412, 11.542], [12.896, 3.523, 14.244], [7.565, 2.413, 4.643], [4.895, 6.182, 14.112], [8.105, 0.332, 7.865], [1.063, 6.417, 13.76], [13.714, 9.367, 1.443], [5.998, 10.292, 13.632], [4.573, 13.309, 0.988], [8.98, 1.768, 14.145], [10.424, 3.222, 2.558], [7.112, 13.45, 4.244], [3.418, 0.747, 4.054], [8.222, 11.186, 6.704], [6.881, 5.937, 2.831], [9.871, 9.304, 9.634], [0.803, 13.485, 1.781], [12.203, 11.364, 7.467], [8.84, 4.302, 7.642], [2.571, 10.068, 0.485], [10.91, 8.255, 6.106], [6.211, 10.04, 10.008]], "Te": [[13.913, 8.178, 9.058], [10.602, 13.386, 10.758], [5.556, 3.361, 11.713], [5.97, 2.791, 1.606], [1.052, 2.061, 6.992], [0.083, 8.995, 4.855], [12.628, 5.167, 5.771], [11.894, 8.105, 12.608], [3.479, 4.922, 4.76], [2.089, 3.256, 1.442], [10.964, 12.013, 3.515], [3.053, 7.331, 2.708], [11.313, 5.605, 10.191], [10.173, 9.749, 14.09], [8.535, 12.761, 0.141], [1.837, 5.553, 8.434], [3.218, 12.462, 11.43], [14.558, 13.071, 9.434], [13.85, 1.895, 3.762], [5.113, 2.242, 8.152], [6.851, 7.867, 6.45], [1.352, 4.228, 10.92], [12.111, 1.733, 8.302], [12.086, 14.592, 0.831], [13.603, 11.96, 13.509], [6.909, 13.936, 11.253], [3.731, 1.421, 12.755], [3.704, 11.268, 3.914], [3.999, 13.646, 7.779], [0.341, 0.546, 12.975], [0.739, 1.393, 10.262], [9.364, 2.209, 11.03], [3.116, 10.961, 7.902], [4.505, 6.932, 8.168], [0.272, 13.16, 5.533], [10.598, 7.033, 2.267], [10.941, 14.434, 5.217], [8.712, 5.312, 13.936], [7.327, 9.888, 2.637]]}}, "run_times": ["melt and quench on a learned NEP in LAMMPS, and an anneal on PET-MAD-S 1.6, 6 runs (100 atoms): 980 to 1,042 s each on 4 vCPUs (AMD EPYC).", "r²SCAN+rVV10 relaxation in VASP, 6 runs (100 atoms): 340 to 2,039 s each on 16 vCPUs (AMD EPYC, Intel Xeon).", "r²SCAN response to a field in VASP, 4 runs (100 atoms): 2,174 to 3,282 s each on 16 vCPUs (AMD EPYC, Intel Xeon).", "r²SCAN+rVV10 force constants in VASP, 3 runs (100 atoms): 490 to 536 s each on 16 vCPUs (AMD EPYC, Intel Xeon).", "r²SCAN+rVV10 elastic constants in VASP, 6 runs (100 atoms): 859 to 1,523 s each on 16 vCPUs (AMD EPYC, Intel Xeon).", "HSE06 levels in VASP, 4 runs (100 atoms): 156 to 259 s each on 16 vCPUs (AMD EPYC).", "r²SCAN optical spectrum in VASP, 4 runs (100 atoms): 583 to 807 s each on 16 vCPUs (AMD EPYC).", "r²SCAN+rVV10 force constants in VASP, with no result: 373 s on 16 vCPUs (AMD EPYC)."]}